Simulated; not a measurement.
{"formula": "MnNi", "space_group": "Pm-3m", "property": "relaxed structure and ground state", "method": {"name": "r²SCAN+D4", "program": "dft", "in_general": "The crystal is relaxed with density functional theory in a plane-wave PAW code, using r²SCAN+D4, with spin. That is r²SCAN, a meta-GGA functional, with the D4 correction for dispersion forces. DFT starts from a learned potential's guess (PET-MAD or PET-OMat) where that lies near the starting structure, and from the starting structure too where the guess goes far. A few collinear magnetic orders are tried wherever a moment survives, and the relaxation keeps the starting symmetry unless such an order lowers it. All this is at 0 K, for perfectly ordered crystals, without zero-point energy, spin–orbit coupling or a Hubbard U. D4 adds an attraction between pairs of atoms, whose strength goes by their elements, their numbers of neighbours and their estimated charges, and a term for triples. For many elements the pairs' strength can change abruptly with the number of neighbours, which put steps of up to 40 meV per atom in the energies of their measured crystals as we scaled the cells. Such steps turned up with Be, Na, Mg, K, Ca, Cr, Mn, Fe, Co, Ni, Rb, Sr, Tc, Ru, Pd, In, Sn, Cs, Ba, Eu, Re, Os, Tl and Pb, though seldom with some of them. Smaller ones, of up to about 7 meV per atom, also turned up with some of the other elements, most often Mo and W.", "caveats": ["In our tests, without D4, r²SCAN made most magnetic metals' net moments too large, a few by over half. A weak moment can be several times too large, and even a large one may not be real."]}, "notes": ["In our tests, without D4, r²SCAN made most magnetic metals' net moments too large, a few by over half. A weak moment can be several times too large, and even a large one may not be real.", "The dispersion term of r²SCAN+D4 can change abruptly with an atom's number of neighbours. As we scaled measured crystals' cells, this put steps of up to 36 meV per atom in the energies of some with Mn, and of up to 12 meV per atom in the energies of some with Ni. We didn't check this crystal or its elements' references for such a step. One could make its cell and energy wrong."], "values": {"volume_Å3_per_atom": 12.36, "density_g_per_cm3": 7.63, "formation_energy_eV_per_atom": -0.29, "band_gap_eV": 0.0, "magnetic_order": "ferromagnetic", "net_spin_moment_μB_per_formula_unit": 4.79, "largest_atomic_spin_moment_μB": 3.77}, "structure": {"cell": {"a": 2.913}, "sites": [["Mn", "1a", 0, 0, 0], ["Ni", "1b", 0.5, 0.5, 0.5]], "relaxed_in": "r²SCAN+D4", "starting_structure": "a calculated one from the Open Quantum Materials Database", "before_relaxation": {"space_group": "P4/mmm", "cell": {"a": 2.703, "c": 3.289}, "sites": [["Mn", "1a", 0, 0, 0], ["Ni", "1d", 0.5, 0.5, 0.5]]}}, "notes_on_the_results": {"notes": ["Relaxed MnNi: space group Pm-3m, 2 atoms in the primitive cell, 12.36 Å³ per atom, 7.63 g/cm³", "The crystal began in space group P4/mmm with 2 atoms in the primitive cell, and ended within 0.03 Å of this higher symmetry.", "Neighbours: Mn has 8 Ni at 2.52 Å and 6 Mn at 2.91 Å. Ni has 8 Mn at 2.52 Å and 6 Ni at 2.91 Å.", "DFT ends in this structure both from the starting structure and from a learned potential's guess.", "Formation energy: −0.290 eV per atom, from antiferromagnetic δ-Mn (space group Im-3m, not its usual form) and ferromagnetic fcc Ni (space group Fm-3m).", "Magnetism: ferromagnetic, with a net moment of 4.79 μB per formula unit (μ₀M = 2.260 T). The moments within atomic spheres, whose radii are about 0.4 of each atom's shortest bond and so grow with it, are Mn 3.77, Ni 1.01 μB.", "This is the lowest state found from 11 collinear starts. On the structure relaxed from parallel spins, rougher runs with fewer k-points give the states these energies in meV per Mn or Ni atom, by the share of Mn–Mn pairs that are opposed: parallel, 0; 1/6 at 2.91 Å, +78; half at 2.91 Å, +125; all at 2.91 Å, +137. One opposed order ends in a cell of another shape, which differs from this one by a strain of up to 20%, and lies 11.8 meV per Mn or Ni atom above this state. That isn't a coupling of the spins, so the list's differences are counted instead. An order that turns over less often, as with two layers up and two down, or unevenly, as with one spin in four, lies closer to parallel spins, at +76 meV per Mn or Ni atom with the full k-points, but isn't counted as the best other state. At least one more order whose period is longer than the shortest in its direction lies closer too, and isn't counted either. The list leaves out further states, from +137 up.", "Band gap (r²SCAN+D4): none, so it is a metal. The density of states at the Fermi level, averaged over about 0.1 eV, is 0.52 per eV per atom. Its spin polarisation is 41%, in favour of the minority spin. It isn't a half-metal: the minority spin has a gap of 0.36 eV, but the Fermi level lies 0.26 eV above it."]}, "run_times": {"this_calculation": ["The learned potential PET-OMat, first guess at the structure, which DFT may not use (2 atoms): 12 s on 4 vCPUs (AMD EPYC).", "r²SCAN+D4 single point, 16 runs (spin-polarised): from 4 s (2 atoms, 320 k-points) to 19 s (8 atoms, 864 k-points) on 4 vCPUs (AMD EPYC), summing to 2.4 min.", "r²SCAN+D4 single point (8 atoms, 500 k-points, spin-polarised, light settings): 12 s on 16 vCPUs (Intel Xeon).", "r²SCAN+D4 relaxation, 5 runs (spin-polarised): from 7 s (2 atoms, 1,372 k-points, 2 steps) to 21 s (2 atoms, 3,564 k-points, 11 steps) on 4 vCPUs (AMD EPYC), summing to 64 s.", "r²SCAN+D4 relaxation, 8 runs (spin-polarised): from 10 s (4 atoms, 800 k-points, 5 steps) to 24 s (4 atoms, 4,500 k-points, 6 steps) on 16 vCPUs (Intel Xeon), summing to 2.4 min.", "r²SCAN+D4 single point (2 atoms, 1,960 k-points, spin-polarised, light settings): 6 s on 4 vCPUs (AMD EPYC).", "r²SCAN+D4 single point with band energies, 3 runs (2 atoms, 8,192 k-points, spin-polarised): from 8 s (bands at 4 k-points) to 10 s (bands at 288 k-points) on 4 vCPUs (AMD EPYC), summing to 26 s.", "Together these used 59 vCPU-minutes."]}}